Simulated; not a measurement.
{"material": "amorphous SiO₂/largely crystalline HfO₂ with an oxide layer of 50% B and 50% Ba, at 10.9×10¹⁴ cations/cm²", "family": "thinner and thicker dipole layers between amorphous silica and largely crystalline hafnia", "design": {"dopant": "B", "codopant": "Ba", "share": 50, "cations": 12}, "added_cations_1e14_per_cm2": {"B": 5.44, "Ba": 5.44}, "method": "Learned potentials made this structure. NEP89 quenched the two films, and PET-MAD relaxed them, and then, with every mass set to 25 u, melted the middle of the stack at 5000 K, held it at 3200 K for 4.5 ps, cooled it to 1400 K in 9 ps and then to 100 K, and relaxed it. r²SCAN at 500 eV (PAW, Γ point, dipole correction) then relaxed it for up to 12 steps, towards 0.12 eV/Å. Atoms tagged 0 stayed where the potentials put them, and those tagged 2 moved as one body. The undoped stacks' and crystalline oxides' values were calculated beforehand in the DFT code, with the same PAW files. A threshold shift is the vacuum step of a blank, which is the same stack with a layer of HfO₂, less this stack's. The blank's layer has as many cations as this one. What HSE06 adds to the blank is taken from a blank with eight. No cell was tested for whether bonds still join the silica to the hafnia.", "check_against_measurements": "At this dose the method failed its check. With La, Al and Y, mean shifts from the blank were 0.37 V off, where predicting no shift gives 0.29, though the three came out in the measured order. From the stack with no layer, which wasn't the check's zero, they were 0.20 V off. The measured values were interpolated or scaled from other doses, and the other elements and quantities are unchecked at this one. No measured shift was compared for B. No measured shift was compared for Ba.", "limits": "There is no silicon channel, gate metal or fixed charge, and the layer was put at the interface by hand. The potentials have no explicit long-range electrostatics. PET-MAD's energies favour large dipoles more than r²SCAN's do, so it probably exaggerates differences between layers. The slab's free faces can set its gap. The melt's height is fixed by an assumed volume for each oxide, which the added thickness mostly repeats.", "note": "This is one small glass. Its step scatters from glass to glass by 0.6 to 1.2 V, depending on the layer, so only the mean of many is a prediction. A state's shares are as the DFT code divides it among the atoms, and another division would give other shares.", "zero_of_the_shifts": "The blank only adds HfO₂ to HfO₂, which should shift nothing, yet its vacuum step lies 0.41 ± 0.05 V from that of the stack with no layer, for an unknown cause. So the zero of these shifts is unsure by about that much, and those from the blank were mostly more negative than the measured ones.", "threshold_shift_of_all_cells_V": {"mean": -1.171, "standard_error": 0.091, "cells": 126, "mean_from_the_stack_with_no_layer": -0.758}, "r2SCAN": {"vacuum_step_hafnia_less_silica_eV": -0.59, "slab_gap_eV": 4.255, "highest_filled_state_shares": {"O": 0.94, "Si": 0.01, "Hf": 0.01, "Ba": 0.02, "B": 0.02}, "lowest_empty_state_shares": {"O": 0.4, "Si": 0.0, "Hf": 0.6, "Ba": 0.0, "B": 0.0}, "threshold_shift_V": -0.767, "largest_force_left_eV_per_angstrom": 0.106, "dopants": {"B": {"effective_coordination_number": 2.78, "oxygen_bond_angstrom": 1.358, "share_of_its_oxygens_on_Si": 0.0, "share_of_its_oxygens_on_Hf": 0.43}, "Ba": {"effective_coordination_number": 5.43, "oxygen_bond_angstrom": 2.71, "share_of_its_oxygens_on_Si": 0.23, "share_of_its_oxygens_on_Hf": 0.46}}, "Si_O_Si_bridges": 46, "oxygens_on_one_Si": 4, "O_O_bonds": 0}, "structure_from_the_learned_potentials": {"cell_angstrom": [10.5, 10.5, 30.0], "elements": "O Si O Si O O O Si Si Si Si O O O O O O O Si O O O O O O O O Si Si O O O Si Si Si Si O O O O O Si O Si Si O O Si O O O Si Si Si O O Si O O O O O O O O O O Si Si O O Si O O O O Hf O Hf O Hf O O O O O O O Hf O O O O Hf O Hf Hf Hf Hf Hf O O O O O O O O Hf Hf O O O O O O O O Hf Hf O O Hf O Hf O O Hf O Hf O Hf O O Hf O Hf O Hf Hf O Hf O O O O Ba O O O O O O B Ba B O O Ba O B Ba Ba B Ba O O O B B O", "tags": "111000110111011110001100110111010010110011110001111000000001000001000001122112111111121221121221221122221211112111222112122222222112112122121122111111111111111111111111111", "positions_angstrom": [[8.04, 4.304, 11.674], [3.965, 2.85, 11.68], [6.932, 2.669, 9.713], [8.991, 2.382, 6.178], [5.299, 9.043, 7.077], [9.316, 6.219, 5.092], [1.817, 0.046, 10.254], [8.618, 0.486, 11.403], [4.609, 7.704, 7.66], [3.428, 0.507, 13.69], [7.04, 3.027, 11.287], [1.566, 6.38, 11.049], [9.418, 9.768, 7.439], [0.256, 4.209, 11.6], [6.896, 5.724, 9.522], [0.847, 8.683, 11.994], [4.26, 5.163, 9.472], [3.86, 3.095, 7.965], [1.38, 1.75, 6.537], [6.755, 5.609, 5.084], [3.952, 1.881, 12.951], [4.846, 7.626, 9.248], [10.026, 8.776, 5.091], [5.055, 3.831, 5.825], [2.93, 4.135, 11.9], [8.687, 0.772, 9.773], [8.08, 2.36, 7.532], [1.698, 4.719, 11.008], [9.404, 5.013, 11.205], [8.076, 9.586, 11.852], [10.437, 7.407, 7.289], [5.508, 3.393, 11.675], [5.292, 5.45, 5.758], [2.692, 6.386, 6.109], [2.73, 1.006, 9.283], [8.342, 5.941, 8.718], [5.361, 6.564, 11.569], [9.495, 5.254, 9.597], [0.071, 2.704, 6.45], [8.96, 0.892, 5.473], [1.869, 4.222, 9.487], [1.079, 10.301, 11.673], [9.568, 6.594, 11.742], [0.32, 7.474, 11.057], [9.948, 10.167, 5.941], [8.339, 5.241, 7.277], [8.464, 3.611, 5.259], [7.602, 1.493, 8.807], [7.731, 1.752, 12.021], [10.208, 0.626, 11.855], [4.479, 9.798, 13.531], [4.161, 2.634, 6.443], [5.199, 0.071, 7.592], [8.218, 5.172, 5.658], [0.951, 0.298, 5.938], [2.693, 2.35, 5.771], [10.4, 7.28, 5.659], [2.547, 5.174, 7.202], [3.906, 0.121, 8.57], [10.422, 8.271, 9.697], [8.208, 7.57, 8.558], [5.4, 6.366, 7.125], [3.919, 6.022, 5.075], [6.625, 0.3, 8.299], [1.715, 1.569, 8.1], [3.433, 2.05, 10.355], [4.995, 1.237, 6.466], [9.597, 8.398, 8.289], [3.162, 4.442, 8.53], [3.12, 7.67, 7.003], [1.366, 6.71, 5.257], [5.396, 6.254, 10.008], [5.376, 4.531, 19.206], [1.869, 9.722, 24.921], [1.87, 6.225, 24.925], [0.184, 4.581, 19.272], [4.083, 4.491, 20.758], [1.868, 2.722, 24.922], [6.69, 9.709, 19.498], [8.142, 6.199, 20.935], [4.169, 1.1, 20.76], [0.171, 6.234, 21.297], [2.547, 0.682, 19.678], [5.496, 6.193, 21.22], [5.362, 0.978, 19.169], [4.274, 4.475, 22.912], [6.832, 9.463, 17.306], [9.524, 4.48, 22.911], [3.02, 7.973, 24.497], [5.212, 9.743, 21.185], [0.132, 9.722, 21.198], [9.528, 7.972, 22.912], [1.43, 9.149, 17.409], [3.017, 0.973, 24.494], [6.795, 0.975, 23.108], [1.499, 6.306, 19.699], [0.434, 9.723, 23.392], [5.685, 6.224, 23.396], [4.206, 7.849, 20.845], [9.224, 7.96, 20.796], [9.521, 0.979, 22.909], [1.549, 4.475, 23.107], [9.56, 9.727, 24.86], [9.558, 2.727, 24.862], [7.895, 8.002, 19.205], [9.562, 6.224, 24.868], [5.481, 2.734, 21.163], [0.039, 7.843, 19.286], [1.164, 9.715, 19.341], [9.284, 4.486, 20.741], [6.799, 4.476, 23.106], [8.338, 3.586, 16.093], [0.174, 2.727, 21.214], [5.384, 7.938, 19.264], [4.27, 0.974, 22.912], [7.121, 6.224, 24.925], [4.311, 9.725, 24.869], [2.651, 4.556, 19.262], [6.731, 2.749, 19.398], [8.266, 0.975, 24.494], [2.974, 6.19, 21.102], [4.311, 6.222, 24.865], [8.27, 7.974, 24.496], [1.554, 7.974, 23.106], [3.017, 4.472, 24.496], [7.118, 2.726, 24.923], [6.801, 7.973, 23.108], [5.681, 2.726, 23.395], [7.12, 9.723, 24.922], [9.23, 0.99, 20.747], [2.514, 8.368, 19.992], [5.682, 9.723, 23.397], [6.791, 6.379, 17.26], [8.053, 9.73, 21.033], [0.432, 2.725, 23.393], [7.947, 4.491, 19.083], [8.268, 4.475, 24.495], [1.546, 0.974, 23.105], [1.453, 2.691, 19.55], [0.434, 6.225, 23.396], [2.961, 2.768, 20.956], [6.721, 6.233, 19.38], [4.276, 7.98, 22.915], [4.308, 2.724, 24.864], [1.721, 2.656, 17.524], [6.412, 2.83, 17.288], [0.469, 10.352, 15.335], [1.842, 7.789, 15.499], [8.622, 8.284, 15.971], [1.906, 6.785, 17.682], [10.319, 2.258, 16.198], [5.538, 6.832, 15.2], [1.98, 0.171, 12.953], [8.951, 2.304, 15.914], [9.662, 5.89, 17.006], [6.993, 3.696, 16.433], [6.224, 4.641, 15.769], [7.833, 0.952, 19.202], [5.707, 0.764, 15.848], [8.319, 1.227, 15.501], [0.847, 3.146, 16.576], [3.434, 4.701, 16.864], [7.139, 7.689, 12.996], [1.768, 7.904, 16.843], [3.476, 7.455, 13.516], [3.111, 0.842, 15.211], [0.979, 4.361, 16.039], [8.153, 2.759, 20.928], [6.187, 6.044, 16.072], [7.719, 8.75, 16.719], [0.069, 1.016, 19.219]]}, "structure_after_r2SCAN": {"cell_angstrom": [10.5, 10.5, 30.0], "elements": "O Si O Si O O O Si Si Si Si O O O O O O O Si O O O O O O O O Si Si O O O Si Si Si Si O O O O O Si O Si Si O O Si O O O Si Si Si O O Si O O O O O O O O O O Si Si O O Si O O O O Hf O Hf O Hf O O O O O O O Hf O O O O Hf O Hf Hf Hf Hf Hf O O O O O O O O Hf Hf O O O O O O O O Hf Hf O O Hf O Hf O O Hf O Hf O Hf O O Hf O Hf O Hf Hf O Hf O O O O Ba O O O O O O B Ba B O O Ba O B Ba Ba B Ba O O O B B O", "tags": "111000110111011110001100110111010010110011110001111000000001000001000001122112111111121221121221221122221211112111222112122222222112112122121122111111111111111111111111111", "positions_angstrom": [[8.03, 4.292, 11.654], [3.948, 2.848, 11.684], [6.905, 2.669, 9.7], [8.991, 2.382, 6.178], [5.299, 9.043, 7.077], [9.316, 6.219, 5.092], [1.804, 0.004, 10.202], [8.639, 0.496, 11.357], [4.609, 7.704, 7.66], [3.416, 0.498, 13.656], [7.028, 3.014, 11.277], [1.556, 6.38, 11.025], [9.418, 9.768, 7.439], [0.25, 4.209, 11.593], [6.892, 5.718, 9.501], [0.819, 8.682, 11.978], [4.265, 5.163, 9.457], [3.86, 3.095, 7.965], [1.38, 1.75, 6.537], [6.755, 5.609, 5.084], [3.894, 1.924, 12.982], [4.847, 7.625, 9.244], [10.026, 8.776, 5.091], [5.055, 3.831, 5.825], [2.93, 4.15, 11.878], [8.72, 0.816, 9.735], [8.08, 2.36, 7.532], [1.687, 4.719, 10.998], [9.394, 5.004, 11.2], [8.116, 9.571, 11.739], [10.437, 7.407, 7.289], [5.497, 3.364, 11.674], [5.292, 5.45, 5.758], [2.692, 6.386, 6.109], [2.724, 0.996, 9.28], [8.342, 5.941, 8.718], [5.367, 6.546, 11.55], [9.493, 5.247, 9.591], [0.071, 2.704, 6.45], [8.96, 0.892, 5.473], [1.864, 4.217, 9.478], [1.074, 10.288, 11.627], [9.559, 6.586, 11.732], [0.304, 7.467, 11.05], [9.948, 10.167, 5.941], [8.339, 5.241, 7.277], [8.464, 3.611, 5.259], [7.592, 1.502, 8.803], [7.738, 1.737, 11.981], [10.222, 0.636, 11.822], [4.502, 9.828, 13.465], [4.161, 2.634, 6.443], [5.199, 0.071, 7.592], [8.218, 5.172, 5.658], [0.951, 0.298, 5.938], [2.693, 2.35, 5.771], [10.4, 7.28, 5.659], [2.547, 5.174, 7.202], [3.906, 0.121, 8.57], [10.424, 8.26, 9.686], [8.208, 7.57, 8.558], [5.4, 6.366, 7.125], [3.919, 6.022, 5.075], [6.625, 0.3, 8.299], [1.715, 1.569, 8.1], [3.407, 2.036, 10.364], [4.995, 1.237, 6.466], [9.597, 8.398, 8.289], [3.162, 4.442, 8.53], [3.12, 7.67, 7.003], [1.366, 6.71, 5.257], [5.401, 6.248, 9.994], [5.464, 4.402, 18.907], [1.963, 9.573, 24.611], [1.964, 6.076, 24.616], [0.257, 4.461, 18.956], [4.165, 4.331, 20.447], [1.962, 2.573, 24.612], [6.789, 9.543, 19.223], [8.231, 6.041, 20.639], [4.265, 0.949, 20.446], [0.266, 6.094, 20.988], [2.638, 0.546, 19.364], [5.587, 6.048, 20.918], [5.43, 0.828, 18.823], [4.368, 4.326, 22.602], [6.924, 9.26, 17.046], [9.618, 4.331, 22.601], [3.114, 7.824, 24.187], [5.309, 9.597, 20.871], [0.225, 9.563, 20.893], [9.622, 7.823, 22.602], [1.562, 8.988, 17.135], [3.11, 0.824, 24.184], [6.889, 0.826, 22.798], [1.589, 6.149, 19.387], [0.528, 9.574, 23.082], [5.779, 6.075, 23.086], [4.293, 7.698, 20.541], [9.332, 7.802, 20.494], [9.615, 0.83, 22.599], [1.643, 4.326, 22.797], [9.654, 9.578, 24.55], [9.652, 2.578, 24.552], [7.992, 7.846, 18.926], [9.656, 6.075, 24.558], [5.575, 2.574, 20.841], [0.127, 7.686, 18.963], [1.267, 9.563, 19.056], [9.373, 4.336, 20.434], [6.893, 4.327, 22.796], [8.288, 3.477, 15.702], [0.266, 2.584, 20.894], [5.472, 7.784, 18.962], [4.364, 0.825, 22.602], [7.215, 6.075, 24.615], [4.405, 9.576, 24.56], [2.73, 4.37, 18.952], [6.821, 2.609, 19.096], [8.36, 0.826, 24.184], [3.07, 6.034, 20.768], [4.405, 6.073, 24.555], [8.364, 7.824, 24.186], [1.648, 7.825, 22.796], [3.111, 4.323, 24.186], [7.212, 2.577, 24.613], [6.895, 7.824, 22.798], [5.775, 2.576, 23.086], [7.214, 9.574, 24.612], [9.312, 0.836, 20.44], [2.598, 8.228, 19.716], [5.776, 9.574, 23.087], [6.917, 6.27, 16.965], [8.147, 9.578, 20.74], [0.525, 2.576, 23.083], [8.036, 4.338, 18.775], [8.362, 4.326, 24.185], [1.639, 0.825, 22.795], [1.541, 2.526, 19.253], [0.527, 6.076, 23.086], [3.052, 2.607, 20.663], [6.804, 6.08, 19.105], [4.37, 7.831, 22.605], [4.402, 2.575, 24.554], [1.689, 2.521, 17.216], [6.429, 2.743, 17.002], [0.398, 10.214, 15.178], [1.779, 7.623, 15.212], [8.643, 8.117, 15.616], [2.019, 6.619, 17.38], [10.244, 2.126, 15.94], [5.536, 6.795, 15.014], [2.005, 0.148, 12.874], [8.881, 2.17, 15.611], [9.709, 5.726, 16.721], [6.967, 3.597, 16.108], [6.17, 4.568, 15.51], [7.904, 0.801, 18.902], [5.598, 0.588, 15.886], [8.246, 1.076, 15.257], [0.806, 2.989, 16.26], [3.423, 4.478, 16.505], [7.148, 7.741, 12.973], [1.822, 7.736, 16.556], [3.496, 7.457, 13.336], [3.035, 0.764, 15.17], [0.962, 4.181, 15.68], [8.243, 2.61, 20.619], [6.205, 5.962, 15.828], [7.762, 8.533, 16.422], [0.14, 0.843, 18.91]]}, "run_times": ["melt and quench of 2 cells with the learned potential PET-MAD, 64 runs (171 atoms): 2,115 to 7,243 s each on 4 vCPUs (AMD EPYC, Intel Xeon).", "r²SCAN relaxation, 126 runs (171 atoms): 145 to 894 s each on 16 vCPUs (AMD EPYC, Intel Xeon).", "HSE06 single point, 4 runs (171 atoms): 556 to 896 s each on 16 vCPUs (AMD EPYC, Intel Xeon)."]}